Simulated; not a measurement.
{"material": "amorphous SiO₂/largely crystalline HfO₂ with an oxide layer of 50% La and 50% Pr", "family": "dipole layers between amorphous silica and largely crystalline hafnia", "design": {"dopant": "Pr", "codopant": "La", "share": 50}, "added_cations_1e14_per_cm2": {"La": 3.63, "Pr": 3.63}, "method": "Learned potentials made this structure. NEP89 quenched the two films, and PET-MAD relaxed them, and then, with every mass set to 25 u, melted the middle of the stack at 5000 K, held it at 3200 K for 4.5 ps, cooled it to 1400 K in 9 ps and then to 100 K, and relaxed it. r²SCAN in our DFT code at 500 eV (PAW, Γ point, dipole correction) then relaxed it for up to 12 steps, towards 0.12 eV/Å. Atoms tagged 0 stayed where the potentials put them, and those tagged 2 moved as one body. The undoped stacks' and crystalline oxides' values were calculated beforehand in our DFT code, with the same PAW files. A threshold shift is the vacuum step of a blank, which is the same stack with a layer of HfO₂, less this stack's. The learned potential is poor for open 4f shells, so it melted La in place of Pr, and only the DFT relaxation tells the two apart. There Pr is trivalent, with its 4f electrons held in the core, so their levels are left out of the gap.", "check_against_measurements": "This method missed its check: for six elements, differences between mean shifts were 0.32 V off, where 0.25 was allowed and predicting no change gives 0.44. That supports a large change's direction, and not its size. The other quantities are unchecked. No measured shift was compared for Pr.", "limits": "There is no silicon channel, gate metal or fixed charge, and the layer was put at the interface by hand. The potentials have no explicit long-range electrostatics. PET-MAD's energies favour large dipoles more than r²SCAN's do, so it probably exaggerates differences between layers. The slab's free faces can set its gap. The melt's height is fixed by an assumed volume for each oxide, which the added thickness mostly repeats.", "note": "This is one small glass. Its step scatters from glass to glass by 0.6 to 1.2 V, depending on the layer, so only the mean of many is a prediction. A state's shares are as our DFT code divides it among the atoms, and another division would give other shares.", "caution": "Some of these results are doubtful; see the notes after them.", "zero_of_the_shifts": "The blank only adds HfO₂ to HfO₂, which should shift nothing, yet its vacuum step lies 0.26 ± 0.05 V from that of the stack with no layer, for an unknown cause. So the zero of these shifts is unsure by about that much, and those from the blank were mostly more negative than the measured ones.", "threshold_shift_of_all_cells_V": {"mean": -0.665, "standard_error": 0.074, "cells": 126, "mean_from_the_stack_with_no_layer": -0.4}, "r2SCAN": {"vacuum_step_hafnia_less_silica_eV": -0.467, "slab_gap_eV": 4.239, "highest_filled_state_shares": {"O": 0.94, "Si": 0.0, "Hf": 0.04, "Pr": 0.0, "La": 0.02}, "lowest_empty_state_shares": {"O": 0.63, "Si": 0.11, "Hf": 0.07, "Pr": 0.05, "La": 0.14}, "threshold_shift_V": -0.828, "largest_force_left_eV_per_angstrom": 3.308, "dopants": {"La": {"effective_coordination_number": 5.44, "oxygen_bond_angstrom": 2.437, "share_of_its_oxygens_on_Si": 0.67, "share_of_its_oxygens_on_Hf": 0.38}, "Pr": {"effective_coordination_number": 5.43, "oxygen_bond_angstrom": 2.411, "share_of_its_oxygens_on_Si": 0.78, "share_of_its_oxygens_on_Hf": 0.35}}, "Si_O_Si_bridges": 38, "oxygens_on_one_Si": 20, "O_O_bonds": 0}, "structure_from_the_learned_potentials": {"cell_angstrom": [10.5, 10.5, 30.0], "elements": "O O Si O O O O Si O O O Si O O O Si O Si Si O O O O O O O Si O Si Si O O O Si O O Si O Si O Si O O O O Si O O Si O Si O O O O Si O O Si O O Si Si O O Si Si O Si Si O O O O Hf O O O O O O O O O Hf Hf O Hf Hf O O Hf O Hf O O O Hf O Hf Hf O O O O O O Hf Hf O O O Hf Hf O O Hf O Hf O O Hf O O O Hf O O O O Hf Hf O Hf O O O Hf O O O O Hf Hf Pr Pr O O Pr O O La La O O O O Pr O O O La La O", "tags": "10001001100001100100101100100110101011111001100111110011100001001111001122121112221222121112211211212121222122111212121122221221111222112111212111111111111111111111", "positions_angstrom": [[6.638, 10.015, 9.548], [10.329, 9.98, 5.725], [3.38, 1.358, 6.428], [6.757, 5.049, 8.622], [0.813, 9.422, 10.218], [6.169, 8.656, 5.925], [4.841, 9.188, 8.107], [5.54, 7.439, 11.213], [6.735, 4.348, 13.489], [3.032, 5.545, 5.5], [8.821, 7.913, 5.801], [7.364, 7.682, 6.468], [7.902, 3.769, 6.653], [7.117, 7.674, 10.615], [2.7, 2.508, 10.547], [0.332, 0.782, 6.543], [10.494, 8.426, 7.833], [3.819, 2.213, 9.494], [10.331, 9.633, 8.922], [9.469, 2.91, 8.649], [9.072, 4.997, 10.522], [4.723, 3.605, 9.249], [5.091, 6.019, 10.49], [4.528, 0.794, 10.125], [10.488, 4.592, 6.945], [1.016, 7.548, 5.534], [9.979, 3.819, 9.94], [3.54, 8.05, 6.162], [9.413, 3.357, 7.088], [6.545, 4.587, 15.158], [2.197, 9.837, 12.438], [0.295, 0.471, 8.147], [9.393, 2.336, 13.564], [10.304, 8.426, 6.203], [0.979, 7.105, 15.134], [1.853, 0.997, 6.108], [0.766, 6.946, 13.525], [6.42, 6.185, 15.285], [6.013, 3.265, 12.479], [10.381, 2.805, 11.137], [3.595, 3.303, 15.504], [9.912, 2.078, 6.221], [6.963, 6.157, 6.165], [6.592, 3.939, 11.065], [0.877, 4.587, 9.432], [3.625, 4.202, 6.266], [1.872, 6.428, 7.665], [10.104, 5.723, 13.441], [7.551, 8.703, 9.411], [4.665, 8.716, 10.695], [5.777, 4.656, 9.848], [0.088, 8.199, 12.623], [3.558, 1.579, 8.035], [3.666, 2.724, 5.576], [6.373, 1.734, 12.778], [5.044, 9.857, 9.573], [4.52, 7.387, 18.785], [4.324, 0.111, 5.961], [2.386, 6.914, 6.182], [5.187, 4.408, 6.633], [7.48, 7.823, 8.068], [0.754, 9.522, 11.864], [4.714, 9.126, 6.506], [2.556, 3.998, 7.489], [10.241, 0.301, 12.222], [0.033, 1.892, 12.496], [7.874, 0.917, 17.363], [5.81, 7.284, 12.768], [6.7, 4.818, 7.01], [1.29, 4.928, 7.901], [2.063, 6.446, 12.734], [8.935, 9.427, 9.646], [6.398, 5.77, 24.436], [1.147, 8.524, 22.675], [3.037, 3.386, 18.966], [1.139, 5.796, 22.484], [8.031, 2.203, 18.412], [3.722, 1.789, 14.927], [9.965, 5.041, 20.499], [4.651, 8.526, 22.664], [4.65, 0.551, 22.478], [6.398, 0.52, 24.431], [2.62, 4.399, 14.787], [2.895, 5.771, 24.43], [9.9, 9.644, 22.973], [8.146, 1.807, 24.068], [2.931, 4.614, 20.841], [8.146, 7.056, 24.066], [1.111, 1.006, 20.368], [2.982, 1.924, 20.502], [6.376, 4.65, 20.869], [4.647, 1.809, 24.062], [4.646, 3.274, 22.673], [4.67, 0.779, 20.381], [6.47, 1.941, 20.638], [9.897, 8.209, 24.5], [6.092, 8.654, 16.841], [8.149, 0.681, 20.436], [6.395, 8.211, 24.487], [4.595, 6.039, 20.348], [4.647, 7.061, 24.057], [4.96, 9.718, 14.458], [6.395, 2.961, 24.497], [7.758, 10.237, 18.552], [1.143, 3.272, 22.672], [9.894, 5.767, 24.436], [8.153, 8.521, 22.675], [6.18, 8.154, 14.844], [9.892, 4.391, 22.966], [9.894, 2.959, 24.493], [6.293, 7.16, 20.534], [1.088, 2.713, 19.136], [7.984, 6.07, 20.322], [2.894, 4.392, 22.966], [1.346, 10.301, 18.81], [2.901, 8.21, 24.487], [2.824, 8.694, 19.199], [9.901, 0.518, 24.445], [9.716, 3.539, 18.964], [2.934, 7.221, 20.724], [2.895, 2.96, 24.493], [2.9, 9.643, 22.962], [8.153, 0.545, 22.488], [4.648, 5.796, 22.48], [7.924, 4.685, 18.894], [1.146, 1.807, 24.065], [2.902, 0.519, 24.429], [4.78, 4.64, 18.861], [2.794, 8.61, 17.128], [6.433, 9.843, 20.771], [6.332, 3.381, 19.231], [6.397, 4.392, 22.967], [8.144, 3.267, 22.673], [1.144, 7.058, 24.064], [0.961, 7.604, 19.149], [9.812, 9.948, 20.693], [8.145, 5.795, 22.484], [1.397, 5.985, 20.286], [9.674, 2.019, 20.485], [2.924, 9.943, 20.862], [1.143, 0.549, 22.484], [7.888, 3.938, 15.723], [6.404, 9.644, 22.962], [6.274, 8.541, 18.924], [10.007, 9.025, 18.139], [2.348, 4.284, 12.157], [5.134, 3.919, 15.633], [6.617, 1.024, 16.383], [7.866, 0.658, 14.278], [4.796, 2.083, 18.722], [8.246, 7.597, 19.026], [3.781, 0.838, 12.799], [2.648, 6.4, 16.549], [9.2, 0.569, 16.536], [10.327, 4.241, 17.29], [4.622, 9.924, 18.876], [1.464, 2.271, 13.126], [8.184, 6.018, 12.28], [4.422, 3.384, 12.522], [2.988, 3.124, 16.993], [2.127, 5.288, 18.555], [4.358, 0.079, 16.547], [10.184, 3.961, 15.172], [7.841, 8.888, 14.274]]}, "structure_after_r2SCAN": {"cell_angstrom": [10.5, 10.5, 30.0], "elements": "O O Si O O O O Si O O O Si O O O Si O Si Si O O O O O O O Si O Si Si O O O Si O O Si O Si O Si O O O O Si O O Si O Si O O O O Si O O Si O O Si Si O O Si Si O Si Si O O O O Hf O O O O O O O O O Hf Hf O Hf Hf O O Hf O Hf O O O Hf O Hf Hf O O O O O O Hf Hf O O O Hf Hf O O Hf O Hf O O Hf O O O Hf O O O O Hf Hf O Hf O O O Hf O O O O Hf Hf Pr Pr O O Pr O O La La O O O O Pr O O O La La O", "tags": "10001001100001100100101100100110101011111001100111110011100001001111001122121112221222121112211211212121222122111212121122221221111222112111212111111111111111111111", "positions_angstrom": [[6.684, 9.935, 9.59], [10.329, 9.98, 5.725], [3.38, 1.358, 6.428], [6.757, 5.049, 8.622], [0.874, 9.38, 10.169], [6.169, 8.656, 5.925], [4.841, 9.188, 8.107], [5.607, 7.325, 11.207], [7.331, 4.034, 13.331], [3.032, 5.545, 5.5], [8.821, 7.913, 5.801], [7.364, 7.682, 6.468], [7.902, 3.769, 6.653], [7.18, 7.567, 10.63], [2.833, 2.462, 10.649], [0.332, 0.782, 6.543], [10.494, 8.426, 7.833], [3.859, 2.202, 9.499], [10.331, 9.633, 8.922], [9.469, 2.91, 8.649], [9.272, 4.9, 10.778], [4.723, 3.605, 9.249], [5.109, 5.906, 10.519], [4.623, 0.764, 10.055], [10.488, 4.592, 6.945], [1.016, 7.548, 5.534], [10.046, 3.758, 9.971], [3.54, 8.05, 6.162], [9.413, 3.357, 7.088], [7.051, 4.356, 14.965], [2.53, 9.808, 12.257], [0.295, 0.471, 8.147], [9.444, 2.204, 13.364], [10.304, 8.426, 6.203], [0.946, 7.676, 15.473], [1.853, 0.997, 6.108], [0.902, 7.116, 13.902], [7.004, 5.969, 14.842], [6.47, 3.074, 12.298], [10.464, 2.508, 10.893], [4.15, 2.981, 15.282], [9.912, 2.078, 6.221], [6.963, 6.157, 6.165], [6.792, 3.792, 10.857], [0.909, 4.567, 9.42], [3.625, 4.202, 6.266], [1.872, 6.428, 7.665], [10.259, 5.906, 13.84], [7.594, 8.622, 9.449], [4.75, 8.644, 10.694], [5.844, 4.57, 9.844], [0.453, 8.174, 12.639], [3.558, 1.579, 8.035], [3.666, 2.724, 5.576], [6.813, 1.518, 12.462], [5.093, 9.798, 9.562], [5.799, 7.217, 18.383], [4.324, 0.111, 5.961], [2.386, 6.914, 6.182], [5.187, 4.408, 6.633], [7.48, 7.823, 8.068], [1.05, 9.479, 11.804], [4.714, 9.126, 6.506], [2.556, 3.998, 7.489], [10.578, 0.243, 12.292], [0.192, 1.903, 12.37], [9.038, 0.645, 16.842], [5.766, 7.117, 12.761], [6.7, 4.818, 7.01], [1.29, 4.928, 7.901], [2.355, 6.413, 13.538], [8.97, 9.384, 9.69], [7.645, 5.584, 23.948], [2.395, 8.338, 22.188], [4.277, 3.141, 18.599], [2.387, 5.61, 21.996], [9.34, 1.958, 17.837], [4.176, 1.55, 14.537], [11.22, 4.841, 20.069], [5.899, 8.339, 22.176], [5.898, 0.364, 21.991], [7.645, 0.333, 23.944], [3.123, 4.1, 14.779], [4.143, 5.585, 23.942], [11.148, 9.457, 22.485], [9.393, 1.62, 23.581], [4.162, 4.434, 20.363], [9.394, 6.869, 23.578], [2.326, 0.685, 19.875], [4.237, 1.686, 20.061], [7.613, 4.443, 20.362], [5.895, 1.622, 23.575], [5.894, 3.088, 22.186], [5.933, 0.584, 19.912], [7.769, 1.739, 20.066], [11.145, 8.022, 24.013], [7.299, 8.471, 16.457], [9.424, 0.432, 19.942], [7.643, 8.025, 24.0], [5.856, 5.832, 19.867], [5.895, 6.874, 23.57], [5.89, 9.802, 14.195], [7.643, 2.774, 24.009], [9.0, 10.004, 18.064], [2.391, 3.085, 22.185], [11.142, 5.58, 23.948], [9.401, 8.334, 22.188], [6.664, 7.949, 14.656], [11.14, 4.204, 22.478], [11.142, 2.772, 24.006], [7.558, 6.954, 20.078], [2.322, 2.498, 18.826], [9.244, 5.881, 19.843], [4.141, 4.206, 22.478], [2.538, 10.018, 18.242], [4.148, 8.024, 23.999], [4.06, 8.446, 18.653], [11.148, 0.332, 23.957], [10.97, 3.296, 18.594], [4.104, 7.014, 20.173], [4.142, 2.774, 24.005], [4.148, 9.457, 22.474], [9.4, 0.358, 22.0], [5.896, 5.609, 21.992], [9.211, 4.468, 18.468], [2.393, 1.621, 23.577], [4.149, 0.333, 23.942], [6.004, 4.412, 18.394], [4.085, 8.339, 16.567], [7.659, 9.65, 20.298], [7.612, 3.195, 18.664], [7.645, 4.206, 22.48], [9.391, 3.081, 22.185], [2.392, 6.871, 23.577], [2.206, 7.275, 18.386], [11.101, 9.734, 20.246], [9.392, 5.609, 21.996], [2.629, 5.76, 19.768], [10.884, 1.782, 20.049], [4.104, 9.718, 20.348], [2.39, 0.362, 21.996], [8.256, 3.788, 15.836], [7.651, 9.457, 22.474], [7.528, 8.349, 18.496], [11.186, 8.759, 17.325], [2.908, 4.288, 12.356], [5.628, 3.699, 15.331], [7.672, 0.812, 15.996], [8.3, 0.188, 13.774], [6.031, 1.859, 18.232], [9.521, 7.406, 18.53], [4.391, 0.523, 12.608], [3.02, 6.243, 16.12], [10.238, 0.172, 15.887], [11.484, 4.02, 16.882], [5.81, 9.717, 18.428], [1.454, 2.617, 13.11], [8.378, 6.175, 12.511], [4.894, 3.266, 12.493], [3.924, 2.419, 16.765], [3.323, 4.969, 18.064], [5.306, 0.234, 16.332], [10.47, 3.66, 14.945], [8.238, 8.268, 13.563]]}, "notes_on_the_results": {"known_limit": "Where our DFT code holds a lanthanide's 4f shell in the core, it uses pslibrary's PAW files with an added f projector. That projector was set by agreement with VASP, so a repeat in VASP isn't wholly independent. "}, "run_times": ["melt and quench of 2 cells with the learned potential PET-MAD, 64 runs (164 atoms): 2,612 to 6,873 s each on 4 vCPUs (AMD EPYC, Intel Xeon).", "r²SCAN relaxation in our DFT code, 126 runs (164 atoms): 172 to 1,145 s each on 16 vCPUs (AMD EPYC, Intel Xeon).", "HSE06 single point in our DFT code, 4 runs (164 atoms): 485 to 807 s each on 16 vCPUs (AMD EPYC, Intel Xeon)."]}